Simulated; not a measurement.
{"formula": "CaGaO(BO3)", "space_group": "Ccc2", "property": "Seebeck coefficient against doping and temperature", "of": {"carriers": "electrons"}, "method": {"name": "Boltzmann equation at a constant relaxation time, on r²SCAN's bands with spin–orbit coupling", "program": "The DFT code and BoltzTraP2 26.3.1", "known_error": "In our only tests with gaps over 1 eV in r²SCAN, on three oxides and TiCoSb, whose gaps reach 2.2 eV, it fell short of all 14 measured coefficients, typically by a third."}, "notes": ["BoltzTraP2 interpolated the bands from 101 k-points that symmetry leaves distinct, and misses further points near the edges by about 2 meV.", "Each mass is that of one parabolic band with as many electrons and the same conductivity or Seebeck coefficient.", "The values without an axis are for grains of all orientations side by side.", "While one sign of carrier conducts, the coefficient depends on how the relaxation time changes with energy, and not on its length. The second set of values has scattering in proportion to the density of states, which in doped crystals missed measurements by more, nearly always falling short, and sometimes had the wrong sign.", "The highest power factor is sought among the dopings of 10¹⁷ to 10²¹ per cm³ that give the coefficient the carriers' own sign, and leave the Fermi level within 0.5 eV of the gap.", "Doping only moves the Fermi level in the static crystal's bands, which is crude at 10²¹ per cm³. Phonon drag and polarons are left out, and whether the crystal can be so doped or so heated isn't calculated.", "The remaining notes are on the crystal's structure and ground state.", "The gap in r²SCAN is typically 20 to 30% too narrow, by our tests."], "caution": "Some of these results are doubtful; see the notes after them.", "structure": {"cell": {"a": 8.302, "b": 15.485, "c": 5.846}, "sites": [["Ca", "8d", 0.1421, 0.0909, 0], ["Ga", "8d", 0.0178, 0.2941, 0.2731], ["B", "8d", 0.24, 0.3917, 0.5401], ["O", "8d", 0.0368, 0.2288, 0.0182], ["O", "8d", 0.129, 0.0569, 0.5735], ["O", "8d", 0.1528, 0.3701, 0.7333], ["O", "8d", 0.1971, 0.3641, 0.3229]], "relaxed_in": "r²SCAN", "starting_structure": "a measured one from the Crystallography Open Database"}, "values": {"net_doping_per_cm3": [1e+18, 1e+19, 1e+20, 1e+21], "seebeck_coefficient_microvolt_per_K": {"300 K": [-409, -217, -71, null], "600 K": [-499, -303, -128, null], "900 K": [-552, -355, -170, null]}, "seebeck_coefficient_with_scattering_by_density_of_states_microvolt_per_K": {"300 K": [-359, -174, -46, null], "600 K": [-450, -256, -90, null], "900 K": [-502, -306, -126, null]}, "seebeck_coefficient_by_axis_microvolt_per_K": {"a": {"300 K": [-408, -217, -71, null], "600 K": [-499, -303, -128, null], "900 K": [-553, -356, -171, null]}, "b": {"300 K": [-408, -217, -71, null], "600 K": [-498, -303, -127, null], "900 K": [-551, -354, -169, null]}, "c": {"300 K": [-409, -218, -71, null], "600 K": [-499, -303, -128, null], "900 K": [-553, -356, -171, null]}}, "conductivity_over_relaxation_time_1e18_per_ohm_m_s": {"300 K": [0.054, 0.53, 5.1, null], "600 K": [0.052, 0.52, 5.0, null], "900 K": [0.051, 0.5, 4.9, null]}, "conductivity_over_relaxation_time_by_axis_1e18_per_ohm_m_s": {"a": {"300 K": [0.051, 0.5, 4.8, null], "600 K": [0.049, 0.49, 4.8, null], "900 K": [0.048, 0.48, 4.6, null]}, "b": {"300 K": [0.051, 0.51, 4.9, null], "600 K": [0.05, 0.49, 4.8, null], "900 K": [0.048, 0.48, 4.6, null]}, "c": {"300 K": [0.059, 0.59, 5.7, null], "600 K": [0.058, 0.58, 5.6, null], "900 K": [0.056, 0.56, 5.5, null]}}, "fermi_level_above_the_conduction_band_bottom_eV": {"300 K": [-0.06, 0.01, 0.14, null], "600 K": [-0.17, -0.04, 0.13, null], "900 K": [-0.3, -0.12, 0.1, null]}, "conductivity_mass_in_electron_masses": {"300 K": [0.53, 0.53, 0.55, null], "600 K": [0.54, 0.54, 0.56, null], "900 K": [0.56, 0.56, 0.57, null]}, "seebeck_mass_in_electron_masses": {"300 K": [0.52, 0.52, 0.52, null], "600 K": [0.52, 0.52, 0.53, null], "900 K": [0.53, 0.53, 0.53, null]}, "highest_power_factor_over_relaxation_time_1e10_W_per_m_K2_s": {"300 K": 3.0, "600 K": 8.3, "900 K": 15}, "doping_at_that_power_factor_per_cm3": {"300 K": 3e+19, "600 K": 9e+19, "900 K": 2e+20}, "seebeck_coefficient_at_that_power_factor_microvolt_per_K": {"300 K": -129, "600 K": -135, "900 K": -136}, "gap_of_these_bands_eV": 4.68}, "ground_state": {"method": "r²SCAN", "program": "dft", "energy_above_hull_meV_per_atom": 10, "magnetic_order": "none"}, "notes_on_the_results": {"notes": ["The bands have a gap of 4.68 eV, against a gap of 4.68 eV without spin–orbit coupling.", "Within 0.3 eV of their bottom, the conduction bands have minima at Γ (one valley).", "A null Seebeck coefficient at one doping is where the Fermi level would lie over 0.5 eV beyond the gap, which wasn't calculated."]}, "run_times": {"this_property": ["r²SCAN+SOC single point with band energies, 3 runs (28 atoms, 24 k-points): from 39 s (bands at 25 k-points) to 1.7 min (bands at 89 k-points) on 16 vCPUs (AMD EPYC), summing to 3.1 min.", "BoltzTraP2, band interpolation and Boltzmann transport (28 atoms, 40 bands, 101 irreducible k-points): 9 s on 4 vCPUs (Intel Xeon).", "BoltzTraP2, band interpolation and search for valleys (28 atoms, 40 bands, 101 irreducible k-points): 2 s on 4 vCPUs (Intel Xeon).", "Together these used 50 vCPU-minutes."]}}